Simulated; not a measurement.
{"formula": "Ho2Ti2O7", "space_group": "Fd-3m", "property": "band gap", "method": {"name": "HSE06, without phonons or spin–orbit coupling", "program": "our DFT code"}, "notes": ["Real 4f levels can lie within the gap, and absorb light below it.", "The remaining notes are on the crystal's structure and ground state.", "A real form can lie above another if it is made at high pressure or temperature. DFT can also misrank two forms, as r²SCAN puts rutile above anatase, and hcp Co above bcc.", "Ho is calculated as trivalent, with its 4f electrons held in the core, so their moment and levels are left out. Its PAW file is pslibrary's, regenerated with an added f projector that was set by agreement with VASP."], "values": {"band_gap_eV": 4.48, "gap_type": "indirect, but nearly direct", "valence_top_at": "X", "conduction_bottom_at": "Γ", "least_direct_gap_eV": 4.49, "least_direct_gap_at": "Γ"}, "structure": {"origin_choice": 2, "cell": {"a": 10.054}, "sites": [["Ho", "16c", 0, 0, 0], ["Ti", "16d", 0.5, 0.5, 0.5], ["O", "8a", 0.125, 0.125, 0.125], ["O", "48f", 0.4192, 0.125, 0.125]], "relaxed_in": "r²SCAN", "starting_structure": "a calculated one from the Materials Project"}, "ground_state": {"method": "r²SCAN", "program": "our DFT code", "energy_above_hull_meV_per_atom": 14, "band_gap_eV": 3.27, "magnetic_order_without_4f_moments": "none"}, "notes_on_the_results": {"notes": ["The remaining notes are on the crystal's structure and ground state.", "The crystal lies 14 meV per atom above another structure of this formula, one from the Materials Project in space group P2_1."], "on_the_method": {"known_error": "In our tests on 35 oxides of early transition metals to which it gave over 4 eV, HSE06's gap was always wider than the measured one, mostly an edge of absorption, by 1.0 eV on average."}}, "run_times": {"this_property": ["Our DFT code, HSE06 single point with band energies (22 atoms, 3×3×3 k-mesh, bands at 5 k-points): 96 s on 16 vCPUs (AMD EPYC)."]}}